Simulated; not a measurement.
{"formula": "TiV6W", "space_group": "Amm2", "property": "Bader charges", "method": {"name": "r²SCAN, with Bader's analysis of the density", "program": "our DFT code", "known_error": "In our tests on over 100 crystals, our DFT code's and VASP's mean charges of an element differed by 0.01 e in the median, and by about 0.3 e at most, in perchlorates, where our DFT code's match a calculation with all the electrons."}, "notes": ["Sites are numbered by element in the order of the structure's list, and are given only where an element's atoms differ by 0.05 e or more.", "A Bader charge is not an oxidation state: in a salt it's usually smaller, and in an alloy it also counts how the atoms share the space.", "Our own script averages the atoms' charges, and gives any maximum of the density on a bond between two like atoms of a non-metal or metalloid to those atoms.", "Electrons between the atoms, as in an electride, count as an atom's unless the density has a maximum there.", "The values leave out spin–orbit coupling.", "The remaining notes are on the crystal's structure and ground state.", "r²SCAN can give a metal moments that are too large, or that the real one lacks, and can choose the wrong order."], "structure": {"cell": {"a": 4.324, "b": 8.617, "c": 6.141}, "sites": [["Ti", "2a", 0, 0, 0], ["V", "2a", 0, 0, 0.5036], ["V", "2b", 0.5, 0, 0.2582], ["V", "4d", 0, 0.2457, 0.2535], ["V", "4e", 0.5, 0.2477, 1.0016], ["W", "2b", 0.5, 0, 0.7432]], "relaxed_in": "r²SCAN", "starting_structure": "a calculated one from the Alexandria database"}, "values": {"mean_charges_e": {"Ti": 0.95, "V": 0.12, "W": -1.66}, "charges_of_unlike_sites_e": {"V1": 0.21, "V2": 0.06, "V3": 0.02, "V4": 0.2}, "mean_basin_volumes_Å3": {"Ti": 10.8, "V": 13.5, "W": 22.6}}, "ground_state": {"method": "r²SCAN", "program": "our DFT code", "energy_above_hull_meV_per_atom": 35, "magnetic_order": "antiferromagnetic"}, "run_times": {"this_property": ["Our DFT code, r²SCAN single point with Bader charges (16 atoms, 384 k-points, spin-polarised): 3.6 min on 16 vCPUs (AMD EPYC)."]}}